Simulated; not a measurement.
{"formula": "Fe5Co6Al", "space_group": "Immm", "property": "surface energy and work function", "of": {"face": "(0 1 1)", "terminations": ["Fe, with Co at 0.41 Å and Al at 0.85 Å beneath it as cut", "Co, with Fe at 0.39 Å, Co at 0.85 Å, Fe at 1.25 Å and Co at 1.65 Å beneath it as cut"]}, "method": {"name": "r²SCAN on a slab", "program": "dft", "known_error": "In our r²SCAN tests on four faces of Fe and Ni, work functions were 0.25 to 1.0 eV too low, and Fe's mean surface energy matched measurement; other magnets' are untested."}, "notes": ["The slab was started in the crystal's magnetic order, and no other was tried at the face.", "The surface stress is rough: in our test on one face of a metal, it went from 0.8 to 1.9 N/m with the mesh and the thickness.", "The moments are sizes, for each element's outermost atoms, however deep those lie. Each is within a sphere whose radius is about 0.4 of its atom's shortest bond, so a change in that bond at the face changes the value by that alone.", "The slab's two sides differ, so its energy and stress are their means, and any pair of numbers is in the order of the terminations.", "The slab is bare and stoichiometric. A learned potential (PET-OMat) chose its cut and starting positions, from which r²SCAN relaxed it, with its middle held. A reconstruction may have been missed, and no other thickness was tried.", "The remaining notes are on the crystal's structure and ground state.", "r²SCAN puts the magnetic metals Cr, Fe and Co too low in energy beside many of their compounds, so one that has been made can seem unstable, most of all where that element is among its competing phases.", "r²SCAN can give a metal moments that are too large, or that the real one lacks, and can choose the wrong order."], "values": {"mean_surface_energy_J_per_m2": 2.89, "work_function_eV": [4.02, 3.87], "mean_tensile_surface_stress_averaged_over_directions_N_per_m": 2.4, "outer_atoms_move_out_from_slab_middle_A": [{"Fe": -0.13}, {"Co": -0.1}], "moment_within_spheres_of_topmost_atoms_μB": [{"Fe": 3.14, "Co": 1.96}, {"Fe": 3.19, "Co": 2.04}], "their_moment_within_spheres_in_the_crystal_μB": [{"Fe": 3.06, "Co": 1.84}, {"Fe": 3.1, "Co": 1.74}]}, "structure": {"cell": {"a": 4.015, "b": 5.678, "c": 12.056}, "sites": [["Fe", "2a", 0, 0, 0], ["Fe", "4i", 0, 0, 0.3353], ["Fe", "4j", 0.5, 0, 0.1671], ["Co", "4h", 0, 0.2561, 0.5], ["Co", "8l", 0, 0.2468, 0.169], ["Al", "2d", 0.5, 0, 0.5]], "relaxed_in": "r²SCAN", "starting_structure": "a calculated one from the Alexandria database", "slab": {"atoms": 24, "thickness_A": 10.3, "surface_cell": {"a": 4.02, "b": 6.96, "gamma": 73.2}}}, "ground_state": {"method": "r²SCAN", "program": "dft", "energy_above_hull_meV_per_atom": 1, "magnetic_order": "ferromagnetic"}, "notes_on_the_results": {"notes": ["The cut breaks 33.6 Fe–Co (2.44 to 2.47 Å), 15.0 Co–Co (2.80 to 2.88 Å), 15.0 Fe–Fe (2.84 to 2.85 Å), 11.2 Co–Al (2.48 to 2.49 Å) and 3.7 Fe–Al (2.84 Å) bonds per nm², for the two new faces together.", "Another cut of this face gives 2.92 J/m², as the mean of its two sides.", "Another cut of this face gives 2.89 J/m²."]}, "run_times": {"this_property": ["The learned potential PET-OMat, first guess at the structure, which DFT may not use (12 atoms): 11 s on 4 vCPUs (AMD EPYC).", "The learned potential PET-OMat, screening and relaxations of candidate slabs, 3 runs (at most 96 atoms): from 22 s (1 face) to 2.6 min (14 faces) on 16 vCPUs (Intel Xeon), summing to 3.6 min.", "r²SCAN relaxation in a fixed cell, 4 runs (spin-polarised, cell with vacuum): from 1.9 min (72 atoms, 21 k-points, 4 steps) to 18 min (48 atoms, 30 k-points, 5 steps) on 16 vCPUs, summing to 26 min.", "r²SCAN relaxation in a fixed cell (24 atoms, 63 k-points, spin-polarised, cell with vacuum, 5 steps): 2.6 min on 4 vCPUs (Intel Xeon 6975P-C).", "r²SCAN single point, 8 runs (spin-polarised): from 2.1 min (12 atoms, 1,456 k-points) to 7.6 min (48 atoms, 56 k-points, cell with vacuum) on 16 vCPUs, summing to 32 min.", "r²SCAN single point (24 atoms, 140 k-points, spin-polarised, cell with vacuum): 6 s on one H100 GPU.", "r²SCAN single point (12 atoms, 1,540 k-points, spin-polarised): 13 min on 4 vCPUs (Intel Xeon Platinum 8259CL).", "Together these used 17 vCPU-hours and 6 s of an H100.", "These runs were for 5 cuts of its faces together."]}}